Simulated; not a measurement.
{"series": "Permittivity and gap: rutile TiO₂ with n times 2 W for Ti and 1 Ti vacancy, in the lowest arrangement found, stress-free", "what_changes": "the share", "about": "These values are gathered from the members' own records, and the series may have further members that aren't given here. A pair of members is compared in the methods that have both. The methods disagree on it if two put it in opposite orders, each by more than any stated margin, and it's otherwise too close to tell if one is within that margin. Signs are counted likewise. A percentage is null where the mean size is within the margin. Agreement between methods doesn't show that they're right.", "quantities": [{"quantity": "1000 over the mean static permittivity", "methods_and_checks": [{"for": ["n = 0"], "about": "DFT in VASP at 0 K, in small ordered cells, from structures that the learned potential PET-MAD proposed. Each functional has its own relaxations. A ferroelectric cell's permittivity is that of one frozen domain. So a dopant or strain that makes it more polar can lower it here, and yet raise it at room temperature, by bringing the Curie point nearer. No such permittivity has a check against measurements. Of the checks against measurements that bear on such cells, r²SCAN+rVV10 passed 1 and missed 2, as the members' records say. Undoped rutile TiO₂ is much too soft here. Its permittivity in r²SCAN+rVV10 is about 270 along a and 440 along c, against a measured 90 and 167 at room temperature, and 115 and 251 at 4 K (Samara and Peercy). So it probably turns polar too readily with strain or dopants. In PBEsol even the stress-free crystal distorts, by its vibration at (½, ½, ¼), which the real one doesn't."}, {"for": ["n = 1 in 16 formula units, Ti₁₃W₂O₃₂", "n = 1 in 8 formula units, Ti₅W₂O₁₆"], "about": "DFT in VASP at 0 K, in small ordered cells, from structures that the learned potential PET-MAD proposed. Each functional has its own relaxations. A ferroelectric cell's permittivity is that of one frozen domain. So a dopant or strain that makes it more polar can lower it here, and yet raise it at room temperature, by bringing the Curie point nearer. No such permittivity has a check against measurements. Of the checks against measurements that bear on such cells, r²SCAN+rVV10 passed 1 and missed 3, as the members' records say. It missed the check of changes with doping and alloying. A doped cell is one arrangement in one shape of cell, either of which can decide the sign of a change. Undoped rutile TiO₂ is much too soft here. Its permittivity in r²SCAN+rVV10 is about 270 along a and 440 along c, against a measured 90 and 167 at room temperature, and 115 and 251 at 4 K (Samara and Peercy). So it probably turns polar too readily with strain or dopants. In PBEsol even the stress-free crystal distorts, by its vibration at (½, ½, ¼), which the real one doesn't."}], "members": [{"member": "n = 0", "note": "Its own record lists a doubt.", "r²SCAN+rVV10": 3.1, "PBEsol": 2.1, "LDA": 4.1}, {"member": "n = 1 in 16 formula units, Ti₁₃W₂O₃₂", "note": "By formal charges, its ions' shifts give a polarisation in µC/cm² of 0 in r²SCAN+rVV10, 4.4 in PBEsol and 0 in the LDA. Its own record lists a doubt.", "r²SCAN+rVV10": 3.9, "PBEsol": 2.6, "LDA": 5.1}, {"member": "n = 1 in 8 formula units, Ti₅W₂O₁₆", "note": "As the cell repeats, its added W atoms form endless sheets of sites under 4.7 Å apart. In r²SCAN+rVV10 a direction is too flat to resolve, so the value may be as low as 0. Its own record lists a doubt.", "r²SCAN+rVV10": 10.8, "PBEsol": 12.3, "LDA": 13.1}], "agreement": {"margin": 0.4, "all methods": {"on_each_member's_sign": {"agree": 3, "disagree": 0}, "on_each_pair's_order": {"agree": 3, "disagree": 0}}, "PBEsol against r²SCAN+rVV10": {"on_each_member's_sign": {"agree": 3, "disagree": 0}, "on_each_pair's_order": {"agree": 3, "disagree": 0}, "mean_difference": -0.267, "mean_absolute_difference_as_percent_of_the_mean_size": 21.3, "mean_absolute_difference_in_changes_between_members_as_percent_of_their_mean_size": 36.4}, "LDA against r²SCAN+rVV10": {"on_each_member's_sign": {"agree": 3, "disagree": 0}, "on_each_pair's_order": {"agree": 3, "disagree": 0}, "mean_difference": 1.5, "mean_absolute_difference_as_percent_of_the_mean_size": 25.3, "mean_absolute_difference_in_changes_between_members_as_percent_of_their_mean_size": 16.9}}}, {"quantity": "the permittivity between fields of ±1 MV/cm along the most polarisable axis", "methods_and_checks": [{"for": ["n = 0"], "about": "DFT in VASP at 0 K, in small ordered cells, from structures that the learned potential PET-MAD proposed. Each functional has its own relaxations. Of the checks against measurements that bear on such cells, r²SCAN+rVV10 passed none and missed 1, as the members' records say."}, {"for": ["n = 1 in 16 formula units, Ti₁₃W₂O₃₂", "n = 1 in 8 formula units, Ti₅W₂O₁₆"], "about": "DFT in VASP at 0 K, in small ordered cells, from structures that the learned potential PET-MAD proposed. Each functional has its own relaxations. Of the checks against measurements that bear on such cells, r²SCAN+rVV10 passed none and missed 1, as the members' records say. A doped cell is one arrangement in one shape of cell, either of which can decide the sign of a change."}], "members": [{"member": "n = 0", "note": "Its own record lists a doubt.", "r²SCAN+rVV10": 304.0, "PBEsol": 415.0, "LDA": 272.0}, {"member": "n = 1 in 16 formula units, Ti₁₃W₂O₃₂", "note": "The field switches it in PBEsol. Its own record lists a doubt.", "r²SCAN+rVV10": 204.0, "PBEsol": 268.0, "LDA": 191.0}, {"member": "n = 1 in 8 formula units, Ti₅W₂O₁₆", "note": "As the cell repeats, its added W atoms form endless sheets of sites under 4.7 Å apart. Its own record lists a doubt.", "r²SCAN+rVV10": 93.1, "PBEsol": 98.3, "LDA": 94.8}], "agreement": {"margin": 8.2, "all methods": {"on_each_member's_sign": {"agree": 3, "disagree": 0}, "on_each_pair's_order": {"agree": 3, "disagree": 0}}, "PBEsol against r²SCAN+rVV10": {"on_each_member's_sign": {"agree": 3, "disagree": 0}, "on_each_pair's_order": {"agree": 3, "disagree": 0}, "mean_difference": 60.1, "mean_absolute_difference_as_percent_of_the_mean_size": 30.0, "mean_absolute_difference_in_changes_between_members_as_percent_of_their_mean_size": 50.2}, "LDA against r²SCAN+rVV10": {"on_each_member's_sign": {"agree": 3, "disagree": 0}, "on_each_pair's_order": {"agree": 3, "disagree": 0}, "mean_difference": -14.4, "mean_absolute_difference_as_percent_of_the_mean_size": 7.8, "mean_absolute_difference_in_changes_between_members_as_percent_of_their_mean_size": 16.0}}}, {"quantity": "the gap, in eV", "methods_and_checks": [{"for": ["n = 0"], "about": "DFT in VASP at 0 K, in small ordered cells, from structures that the learned potential PET-MAD proposed. Each functional has its own relaxations, but for the hybrids and any G₀W₀, which are on the r²SCAN+rVV10 structures. Of the checks against measurements that bear on such cells, HSE06 passed 1 and missed none, as the members' records say."}, {"for": ["n = 1 in 16 formula units, Ti₁₃W₂O₃₂", "n = 1 in 8 formula units, Ti₅W₂O₁₆"], "about": "DFT in VASP at 0 K, in small ordered cells, from structures that the learned potential PET-MAD proposed. Each functional has its own relaxations, but for the hybrids and any G₀W₀, which are on the r²SCAN+rVV10 structures. Of the checks against measurements that bear on such cells, HSE06 passed 1 and missed none, as the members' records say. A doped cell is one arrangement in one shape of cell, either of which can decide the sign of a change."}], "members": [{"member": "n = 0", "note": "Its own record lists a doubt.", "r²SCAN+rVV10": 2.21, "PBEsol": 1.87, "LDA": 1.84, "HSE06": 3.4, "dielectric-dependent hybrid": 3.0, "G₀W₀": 3.56}, {"member": "n = 1 in 16 formula units, Ti₁₃W₂O₃₂", "note": "Its own record lists a doubt.", "r²SCAN+rVV10": 2.29, "PBEsol": 1.93, "LDA": 1.9, "HSE06": 3.45, "dielectric-dependent hybrid": 3.16}, {"member": "n = 1 in 8 formula units, Ti₅W₂O₁₆", "note": "As the cell repeats, its added W atoms form endless sheets of sites under 4.7 Å apart. Its own record lists a doubt.", "r²SCAN+rVV10": 2.35, "PBEsol": 2.03, "LDA": 1.95, "HSE06": 3.44, "dielectric-dependent hybrid": 3.27}], "agreement": {"margin": 0.02, "all methods": {"on_each_member's_sign": {"agree": 3, "disagree": 0}, "on_each_pair's_order": {"agree": 2, "disagree": 0, "too_close_to_tell": 1}}, "PBEsol against r²SCAN+rVV10": {"on_each_member's_sign": {"agree": 3, "disagree": 0}, "on_each_pair's_order": {"agree": 3, "disagree": 0}, "mean_difference": -0.34, "mean_absolute_difference_as_percent_of_the_mean_size": 14.9, "mean_absolute_difference_in_changes_between_members_as_percent_of_their_mean_size": 28.6}, "LDA against r²SCAN+rVV10": {"on_each_member's_sign": {"agree": 3, "disagree": 0}, "on_each_pair's_order": {"agree": 3, "disagree": 0}, "mean_difference": -0.387, "mean_absolute_difference_as_percent_of_the_mean_size": 16.9, "mean_absolute_difference_in_changes_between_members_as_percent_of_their_mean_size": 21.4}, "HSE06 against r²SCAN+rVV10": {"on_each_member's_sign": {"agree": 3, "disagree": 0}, "on_each_pair's_order": {"agree": 2, "disagree": 0, "too_close_to_tell": 1}, "mean_difference": 1.15, "mean_absolute_difference_as_percent_of_the_mean_size": 50.2, "mean_absolute_difference_in_changes_between_members_as_percent_of_their_mean_size": 71.4}, "dielectric-dependent hybrid against r²SCAN+rVV10": {"on_each_member's_sign": {"agree": 3, "disagree": 0}, "on_each_pair's_order": {"agree": 3, "disagree": 0}, "mean_difference": 0.86, "mean_absolute_difference_as_percent_of_the_mean_size": 37.7, "mean_absolute_difference_in_changes_between_members_as_percent_of_their_mean_size": 92.9}}}]}